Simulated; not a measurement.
{"formula": "Be2C", "space_group": "Fm-3m", "property": "relaxed structure and ground state", "method": {"name": "vdW-DF-cx", "program": "VASP 6.6.1", "in_general": "The crystal is relaxed with density functional theory in VASP, a plane-wave PAW code, using vdW-DF-cx, a nonlocal van der Waals functional, with spin. DFT starts from a learned potential's guess (PET-MAD or PET-OMat) where that lies near the starting structure, and from the starting structure too where the guess goes far. A few collinear magnetic orders are tried wherever a moment survives, and the relaxation keeps the starting symmetry unless such an order lowers it. All this is at 0 K, for perfectly ordered crystals, without zero-point energy, spin–orbit coupling or a Hubbard U. VASP gives the energies, forces and stresses, and our own optimiser moves the atoms and the cell, with the stress corrected for the finite cutoff."}, "structure": {"cell": {"a": 4.333}, "sites": [["Be", "8c", 0.25, 0.25, 0.25], ["C", "4a", 0, 0, 0]], "relaxed_in": "vdW-DF-cx", "starting_structure": "a measured one from the Crystallography Open Database", "before_relaxation": {"space_group": "Fm-3m", "cell": {"a": 4.33}, "sites": [["Be", "8c", 0.25, 0.25, 0.25], ["C", "4a", 0, 0, 0]]}}, "values": {"volume_Å3_per_atom": 6.78, "density_g_per_cm3": 2.45, "formation_energy_eV_per_atom": -0.288, "band_gap_eV": 1.15, "least_direct_gap_eV": 4.18, "magnetic_order": "none"}, "measured": ["Measured at an unlisted temperature: a = 4.330 Å (Wyckoff, Crystal Structures, volume 1, 1963; COD 9009053). The relaxed volume is 0.2% larger."], "notes_on_the_results": {"notes": ["Relaxed Be₂C: space group Fm-3m, 3 atoms in the primitive cell, 6.78 Å³ per atom, 2.45 g/cm³", "Neighbours: Be has 4 C at 1.88 Å [BeC₄ tetrahedron]. C has 8 Be at 1.88 Å [CBe₈ cube]. The shortest Be–Be distance is 2.17 Å.", "Formation energy: −0.288 eV per atom, from hcp Be (space group P6_3/mmc) and graphite (space group P6_3/mmc).", "Magnetism: no moments survive from a start with parallel spins.", "Band gap (vdW-DF-cx): 1.15 eV, indirect, from Γ to X. The least direct gap is 4.18 eV, at Γ."]}, "run_times": {"this_calculation": ["VASP, vdW-DF-cx single point, 2 runs (3 atoms): 13 s (10×10×10 k-mesh) and 65 s (6×6×6 k-mesh, spin-polarised, light settings) on 16 vCPUs (AMD EPYC).", "The learned potential PET-OMat, finite-difference Hessian to precondition DFT's relaxation (3 atoms): 9 s on 4 vCPUs (AMD EPYC).", "VASP, vdW-DF-cx relaxation (3 atoms, 6×6×6 k-mesh, 3 steps): 12 s on 16 vCPUs (AMD EPYC).", "VASP, vdW-DF-cx single point with band energies (3 atoms, 432 k-points, bands at 142 k-points): 21 s on 16 vCPUs (AMD EPYC).", "Together these used 30 vCPU-minutes."]}}